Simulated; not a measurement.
{"formula": "ErMo6Se8", "space_group": "R-3", "property": "orbital make-up of the electronic states", "method": {"name": "r²SCAN, with Löwdin's projections of the states", "program": "our DFT code", "known_error": "In our tests on 61 crystals, our DFT code and VASP agreed within 0.05 eV on a centre and 1 point on a share nine times in ten, but another choice of orbitals often changes a share by 10 to 60% of itself, and typically moves a centre by 0.1 eV, or by 0.3 for an early metal's d and 0.7 for a metal's p."}, "notes": ["Our DFT code projects the states on free atoms' orbitals, made orthogonal by Löwdin's method, and our own script averages over energy, so counts and shares are approximate.", "A shell's centre is the mean energy of the middle 80% of its filled states, over all its element's atoms, and its marks are the means around their 10% and 90% points. Its count includes its share of the bonds, so a formally empty shell has one too.", "Energies are from the Fermi level, and states are counted down to −17 eV. A shell may have gaps between its marks, so its centre is a mean and needn't be a level. Weight in a distant band can pull a mark far out, and the centre too.", "Densities of states are of both spins, and are converged to about 5%, except beside narrow peaks and in dips. Those at the Fermi level are averaged over about 0.1 eV, so beside a steep edge they take in its tail.", "The rest of the states lies in shells that aren't named, such as most elements' outer s, or in no orbital, as between the atoms. Most metals' empty p shells aren't projected on, so their neighbours' counts and shares take in part of that weight.", "The d shell of Er is wide enough to take in part of the neighbours' states, so its weight in the filled states and at the Fermi level can be too high.", "These states are calculated without spin–orbit coupling, which would split Se 4p.", "The remaining notes are on the crystal's structure and ground state.", "Er is calculated as trivalent, with its 4f electrons held in the core, so their moment and levels are left out. Its PAW file is pslibrary's, regenerated with an added f projector that was set by agreement with VASP."], "structure": {"cell": {"a": 9.497, "c": 11.773}, "sites": [["Er", "3a", 0, 0, 0], ["Mo", "18f", 0.0179, 0.1698, 0.4059], ["Se", "6c", 0, 0, 0.2357], ["Se", "18f", 0.0064, 0.6262, 0.7483]], "relaxed_in": "r²SCAN", "starting_structure": "a calculated one from the Materials Project"}, "values": {"filled_shells": {"Er 5d": {"electrons_per_atom": 1.7, "centre_eV": null, "lower_mark_eV": null, "upper_mark_eV": -0.9}, "Mo 4d": {"electrons_per_atom": 5.2, "centre_eV": -2.47, "lower_mark_eV": -6.1, "upper_mark_eV": -0.6}, "Se 4p": {"electrons_per_atom": 4.4, "centre_eV": -3.59, "lower_mark_eV": -5.6, "upper_mark_eV": -1.4}}, "states_at_the_fermi_level_per_eV_per_atom": 0.5, "mean_states_per_eV_per_atom_in_ranges_from_the_fermi_level": {"−1.5 to 0 eV": 0.74, "−0.3 to 0 eV": 0.45, "0 to 0.3 eV": 0.23, "0 to 1.5 eV": 0.16}, "shares_at_the_fermi_level_percent": {"Mo 4d": 65, "Se 4p": 28, "Er 5d": 3, "the rest": 4}, "states_at_the_fermi_level_per_eV_per_atom_of_its_element": {"Er 5d": 0.19, "Mo 4d": 0.81, "Se 4p": 0.26}}, "ground_state": {"method": "r²SCAN", "program": "our DFT code", "energy_above_hull_meV_per_atom": 22, "magnetic_order_without_4f_moments": "none"}, "notes_on_the_results": {"notes": ["Part of Er 5d lies far down, among the s bands, which pull its lower mark down to −12.5 eV, and can pull its centre too, which comes out at −4.40 eV, so neither is given as a value.", "Within 1.5 eV of the Fermi level the density of states, per eV and atom and averaged over about 0.1 eV, is highest (1.13) at −1.35 eV. Unaveraged, it is under 0.002, as in a gap or a very light band, from about +0.23 to +1.18 eV.", "The remaining notes are on the crystal's structure and ground state.", "The ground state's Fermi level lies about 0.2 eV below a gap of about 1.0 eV, with 1 hole between them for every 15 atoms."]}, "run_times": {"this_property": ["Our DFT code, r²SCAN single point with density of states (15 atoms, 6×6×6 k-mesh, 10×10×10 k-mesh for the density of states): 61 s on 16 vCPUs (AMD EPYC)."]}}